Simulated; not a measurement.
{"formula": "Ta5GaAlSn", "space_group": "Fmmm", "property": "relaxed structure and formation energy", "method": {"name": "r²SCAN", "program": "our DFT code", "known_error": "On alloys and other crystals with few anions or none in our tests, it missed measured formation enthalpies by 0.05 eV per atom and volumes by 1.5% on average. Its competing phases and elements may have used any of our builds. Put on one zero, their energies agreed within 0.13 meV per atom in nine of ten, but about one magnetic run in fifty ended in another state."}, "notes": ["A learned potential took the relaxation's first steps, and DFT finished it. No distortion of lower symmetry was looked for, except any that an order of spins or orbitals brings, so the crystal may be unstable against one.", "The values with spin–orbit coupling rest on a further run, with no atom moved. All the others leave it out. In our tests on six compounds, our DFT code and VASP differed by 0.01 eV per atom on average in the coupling's effect on the formation energy.", "The hull is built from a list of measured and predicted phases of these elements, in the same method. Most of those were relaxed by a learned potential and then loosely by DFT, which in a few left the potential's cell as it was.", "In our tests the cohesive energies of 22 transition metals missed by 0.4 eV per atom on average, and a compound carries its elements' errors in proportion.", "The states at the Fermi level are averaged over about 0.1 eV.", "A label such as Ta1 counts that element's sites, in the structure's order.", "Our list of phases has no other structure of this formula, so none was compared.", "r²SCAN puts grey tin, the reference for Sn, about 0.1 eV per atom too far below white tin, the metal (against the real difference in Mehl et al., arXiv:2010.07168). So a metal's formation energy can be about 0.1 eV too high for each Sn atom, as our fit to measured intermetallics also finds, with a wide scatter. That changes its energy above the hull only where elemental Sn is a competing phase."], "values": {"formation_energy_eV_per_atom": -0.225, "energy_above_hull_meV_per_atom": 23, "cohesive_energy_eV_per_atom": 6.41, "band_gap_eV": 0.0, "states_at_fermi_level_per_eV_per_atom": 0.58, "unenhanced_sommerfeld_coefficient_mJ_per_K2_per_mol_of_atoms": 1.36, "density_g_per_cm3": 13.32, "volume_Å3_per_atom": 17.45, "magnetic_order": "none", "formation_energy_with_spin_orbit_eV_per_atom": -0.238, "band_gap_with_spin_orbit_eV": 0.0, "states_at_fermi_level_with_spin_orbit_per_eV_per_atom": 0.6, "dimensions_of_bonding": 3, "is_polar": false, "nearest_neighbours_Å": {"Ta–Ta": 2.54, "Al–Al": 2.58, "Ta–Ga": 2.67, "Ta–Sn": 2.83}, "neighbours": {"Ta1": "10 Ta (2 at 2.54 to 2.63 and 8 at 3.22 to 3.32 Å), 2 Ga at 2.71 Å and 2 Sn at 2.83 Å", "Ta2": "1 Ga at 2.67 Å, 2 Al at 2.74 Å, 3 Sn (1 at 2.83 and 2 at 3.00 Å) and 9 Ta at 3.00 to 3.58 Å", "Ta3": "3 Ga (1 at 2.69 and 2 at 2.99 Å), 2 Al at 2.75 Å, 1 Sn at 2.85 Å and 9 Ta at 2.97 to 3.58 Å", "Ga": "10 Ta at 2.67 to 2.99 Å", "Al": "2 Al at 2.58 Å and 8 Ta (4 at 2.74 and 4 at 2.75 Å)", "Sn": "10 Ta (4 at 2.83, 2 at 2.85 and 4 at 3.00 Å)"}, "shortest_distances_of_other_pairs_Å": {"Sn–Sn": 3.52, "Ga–Ga": 3.6}, "lowest_mixture_of_other_formulas": [{"formula": "Ta2Al", "space_group": "P4_2/mnm", "share_of_atoms": 0.375, "formation_energy_eV_per_atom": -0.302, "structure_is_from": "the Materials Project"}, {"formula": "Ta3Ga2", "space_group": "P4/mbm", "share_of_atoms": 0.312, "formation_energy_eV_per_atom": -0.364, "structure_is_from": "the Materials Project"}, {"formula": "Ta13Sn3", "space_group": "Pmmm", "share_of_atoms": 0.231, "formation_energy_eV_per_atom": -0.091, "structure_is_from": "our own calculations"}, {"formula": "Sn", "share_of_atoms": 0.082}], "energy_above_that_mixture_meV_per_atom": 23}, "structure": {"cell": {"a": 5.167, "b": 14.589, "c": 14.82}, "sites": [["Ta", "8g", 0.2456, 0, 0], ["Ta", "16m", 0, 0.1052, 0.1704], ["Ta", "16m", 0, 0.1823, 0.3997], ["Ga", "8h", 0, 0.1643, 0], ["Al", "8f", 0.25, 0.25, 0.25], ["Sn", "8i", 0, 0, 0.3308]], "relaxed_in": "r²SCAN", "before_relaxation": {"source": "a calculated one, made by putting other elements into a structure from the Materials Project or the Crystallography Open Database and relaxing it with the learned potential PET-OMat", "space_group": "Fmmm", "cell": {"a": 5.203, "b": 14.593, "c": 14.988}, "sites": [["Ta", "8g", 0.2465, 0, 0], ["Ta", "16m", 0, 0.1048, 0.1685], ["Ta", "16m", 0, 0.1824, 0.3999], ["Ga", "8h", 0, 0.1654, 0], ["Al", "8f", 0.25, 0.25, 0.25], ["Sn", "8i", 0, 0, 0.3302]]}}, "notes_on_the_results": {"notes": ["The formation energy is relative to bcc Ta, α-Ga, fcc Al and grey Sn.", "No lower state came from starting with parallel spins."]}, "run_times": {"relaxation_and_ground_state": ["The learned potential PET-MAD, first guess at the structure, which DFT may not use (16 atoms): 9 s on 4 vCPUs (Intel Xeon).", "Our DFT code, r²SCAN single point, 2 runs (16 atoms): 16 s (160 k-points, light settings) and 23 s (45 k-points, spin-polarised) on 4 vCPUs (AMD EPYC).", "Our DFT code, r²SCAN single point, 3 runs (16 atoms): from 11 s (160 k-points, spin-polarised, light settings) to 15 s (320 k-points) on 16 vCPUs (AMD EPYC), summing to 38 s.", "Our DFT code, r²SCAN relaxation (16 atoms, 160 k-points, 5 steps): 15 s on 16 vCPUs (AMD EPYC).", "Our DFT code, r²SCAN single point with band energies (16 atoms, 160 k-points, bands at 186 k-points): 22 s on 16 vCPUs (AMD EPYC).", "Our DFT code, r²SCAN single point with density of states (16 atoms, 81 k-points, 648-point k-mesh for the density of states): 14 s on 16 vCPUs (AMD EPYC).", "Our DFT code, r²SCAN+SOC single point with density of states (16 atoms, 81 k-points, 648-point k-mesh for the density of states): 44 s on 16 vCPUs (AMD EPYC).", "Together these used 39 vCPU-minutes."]}}